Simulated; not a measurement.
{"formula": "FeO", "space_group": "R-3m", "property": "a calculation that gave no result", "of": "relaxed structure and ground state", "method": {"name": "HSE06+D3", "program": "dft", "in_general": "The crystal is relaxed with density functional theory in a plane-wave PAW code, using HSE06+D3, with spin. That is HSE06, a hybrid functional with a quarter of exact exchange at short range, with the D3(BJ) correction for dispersion forces. DFT starts from a learned potential's guess (PET-MAD or PET-OMat) where that lies near the starting structure, and from the starting structure too where the guess goes far. A few collinear magnetic orders are tried wherever a moment survives, and the relaxation keeps the starting symmetry unless such an order lowers it. All this is at 0 K, for perfectly ordered crystals, without zero-point energy, spin–orbit coupling or a Hubbard U. Here r²SCAN+rVV10 relaxes each crystal first and searches its magnetic orders. HSE06+D3 then relaxes it again on a coarser k-mesh, and its energy is corrected to the usual mesh by the change that r²SCAN+rVV10 shows between the two. That leaves an error of about 2 meV per atom in an insulator, and up to 20 in a metal. Where both functionals give a crystal no moments and a gap of over 0.15 eV, and r²SCAN+rVV10 shows that the coarser mesh displaces its structure, that is corrected in the same way. D3's coefficients go by a smooth count of each atom's neighbours, in which each is weighed by its distance against the two covalent radii. That can be far from the usual coordination number, which therefore doesn't show whether they are steady. In many salts of Tl⁺, In⁺, Ge²⁺ and Mo⁶⁺ the count falls enough, as the cell swells, for the coefficients to grow. That can give a false, swollen minimum, as in rock-salt TlCl, where Tl's six bonds count as fewer than three. Its volume comes out 19% above r²SCAN+rVV10's. A ground state's report says so where that may have happened.", "caveats": ["Real wüstite lacks some of its Fe. This is ideal FeO, starting from the slightly rhombohedral cell that was measured at 10 K."]}, "notes": ["Its times may leave out other runs that it had begun."], "structure": {"relaxed_in": null, "starting_structure": "a measured one from the Crystallography Open Database", "before_relaxation": {"space_group": "R-3m", "cell": {"a": 3.037, "c": 7.553}, "sites": [["Fe", "3a", 0, 0, 0], ["O", "3b", 0, 0, 0.5]]}}, "notes_on_the_results": {"notes": ["It was stopped before it finished."]}, "run_times": {"this_calculation": ["r²SCAN+rVV10 single point, 17 runs: from 5 s (4 atoms, 512 k-points, spin-polarised, light settings) to 57 s (8 atoms, 256 k-points, spin-polarised, light settings) on 4 vCPUs, summing to 4.2 min.", "r²SCAN+rVV10 single point, 3 runs (8 atoms, 3,456 k-points, spin-polarised): 85 s to 2.1 min each on 16 vCPUs (Intel Xeon), summing to 5.3 min.", "r²SCAN+rVV10 relaxation, 13 runs (spin-polarised): from 18 s (4 atoms, 6,250 k-points, 4 steps) to 8.9 min (4 atoms, 1,323 k-points, 22 steps) on 16 vCPUs, summing to 31 min.", "r²SCAN+rVV10 relaxation (2 atoms, 22×22×22 k-mesh, spin-polarised, 2 steps): 11 s on 4 vCPUs (AMD EPYC).", "r²SCAN+U single point, 20 runs: from 3 s (2 atoms, 432 k-points, spin-polarised) to 84 s (4 atoms, 864 k-points, spin-polarised) on 4 vCPUs (Intel Xeon), summing to 5.6 min.", "r²SCAN+U search for the lowest filling of the orbitals, 2 runs (spin-polarised, light settings): 12 s (4 atoms, 64 k-points) and 38 s (2 atoms, 5×5×5 k-mesh) on 4 vCPUs (Intel Xeon).", "HSE06+D3 single point, unfinished, 5 runs (spin-polarised): from 5.0 h to 20 h (both of those: 8 atoms, 1,000 k-points) on 16 vCPUs, summing to 55 h.", "PBEsol+U single point, 6 runs (spin-polarised): from 2 s (4 atoms, 64 k-points) to 6 s (8 atoms, 36 k-points) on 4 vCPUs, summing to 21 s.", "PBEsol+U search for the lowest filling of the orbitals, 3 runs (spin-polarised, light settings): from 27 s (4 atoms, 64 k-points) to 4.5 min (8 atoms, 36 k-points) on 4 vCPUs, summing to 5.7 min.", "HSE06+D3 single point (4 atoms, 2,000 k-points, spin-polarised): 17 min on 16 vCPUs (Intel Xeon).", "Together these used 895 vCPU-hours."]}}